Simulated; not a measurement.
{"formula": "FeCo3Ga2", "space_group": "P4/mmm", "property": "phonon spectrum", "method": {"name": "harmonic phonons by finite displacements in r²SCAN", "program": "The DFT code for the forces and phonopy 4.13 for the interpolation, with our own scripts for the force constants and sums", "known_error": "In our tests on crystals that r²SCAN makes magnetic metals, the highest optical frequency at Γ, without any longitudinal shift, was typically 4% from the measured one and at worst 19% (12 crystals), but it gave a stable ferromagnet (hcp Co) a large imaginary mode in two programs."}, "notes": ["The force constants are from frozen waves at 12 distinct wavevectors, on a superlattice that is at least 11 Å across.", "The electrons are smeared by 0.15 eV, which weakens any anomaly that comes from the Fermi surface.", "The sums over the modes are given whether or not the crystal survives to each temperature, and leave out anharmonicity, thermal expansion, the electrons' part and the spins' part.", "The forces are those of its calculated ferrimagnetic order at 0 K.", "The k-points can move a metal's low modes far: in our tests a denser mesh raised one by half in one metal, and made a large imaginary one real in another.", "An instability that the Fermi surface causes between the calculated wavevectors could be missed, as could a weak one to a uniform strain.", "The Debye temperature is that of a Debye spectrum with the same mean frequency, and can lie far from the usual one, which rests on the sound waves.", "The dispersion's lines are in the reciprocal axes of the conventional cell, and run from Γ up to the wave that doubles the primitive cell. A point with * is interpolated, which is least sure for the lowest branches, and can make a real mode imaginary.", "The remaining notes are on the crystal's structure and ground state.", "r²SCAN puts the magnetic metals Cr, Fe and Co too low in energy beside many of their compounds, so one that has been made can seem unstable, most of all where that element is among its competing phases.", "r²SCAN can give a metal moments that are too large, or that the real one lacks, and can choose the wrong order."], "caution": "The crystal's structure or ground state is in some doubt; see the notes after the results.", "values": {"has_imaginary_modes": false, "highest_frequency_cm-1": 308, "optical_frequencies_at_gamma_cm-1": [134, 134, 138, 138, 186, 202, 218, 218, 223, 223, 244, 260, 260, 275, 302], "frequencies_at_zone_boundary_cm-1": {"Z": [71, 71, 74, 74, 101, 105, 183, 183, 188, 188, 233, 236, 236, 239, 258, 258, 269, 301], "R": [127, 138, 161, 167, 171, 177, 180, 187, 188, 205, 206, 210, 249, 255, 267, 270, 292, 308], "X": [133, 142, 152, 168, 171, 173, 180, 188, 194, 200, 205, 214, 246, 252, 271, 280, 286, 307], "M": [136, 136, 173, 184, 184, 190, 202, 202, 206, 208, 230, 250, 260, 260, 264, 264, 298, 298], "A": [144, 144, 167, 167, 178, 195, 199, 205, 227, 227, 233, 233, 233, 250, 280, 280, 294, 294]}, "dispersion_cm-1": {"(ζ, 0, 0)": {"ζ = 0": [0, 0, 0, 134, 134, 138, 138, 186, 202, 218, 218, 223, 223, 244, 260, 260, 275, 302], "ζ = 1/8*": [54, 57, 75, 124, 128, 141, 142, 205, 213, 215, 219, 220, 221, 245, 257, 267, 278, 296], "ζ = 1/4": [105, 108, 111, 114, 151, 152, 160, 203, 207, 212, 214, 237, 240, 242, 247, 267, 286, 297], "ζ = 3/8*": [117, 128, 148, 150, 162, 177, 183, 188, 195, 205, 210, 222, 231, 261, 265, 268, 285, 308], "ζ = 1/2": [133, 142, 152, 168, 171, 173, 180, 188, 194, 200, 205, 214, 246, 252, 271, 280, 286, 307]}, "(ζ, ζ, 0)": {"ζ = 0": [0, 0, 0, 134, 134, 138, 138, 186, 202, 218, 218, 223, 223, 244, 260, 260, 275, 302], "ζ = 1/8*": [54, 74, 114, 121, 137, 141, 145, 205, 209, 220, 223, 224, 229, 242, 259, 266, 278, 291], "ζ = 1/4": [99, 130, 143, 152, 163, 165, 185, 188, 216, 222, 237, 238, 244, 248, 253, 272, 278, 281], "ζ = 3/8*": [128, 162, 165, 169, 179, 184, 190, 196, 201, 215, 240, 242, 253, 259, 267, 270, 285, 291], "ζ = 1/2": [136, 136, 173, 184, 184, 190, 202, 202, 206, 208, 230, 250, 260, 260, 264, 264, 298, 298]}, "(0, 0, ζ)": {"ζ = 0": [0, 0, 0, 134, 134, 138, 138, 186, 202, 218, 218, 223, 223, 244, 260, 260, 275, 302], "ζ = 1/8*": [19, 19, 26, 121, 121, 150, 150, 174, 212, 213, 213, 227, 227, 243, 260, 260, 274, 302], "ζ = 1/4*": [37, 37, 51, 106, 106, 153, 162, 162, 205, 205, 223, 232, 232, 241, 259, 259, 272, 302], "ζ = 3/8*": [55, 55, 77, 90, 90, 129, 174, 174, 196, 196, 231, 235, 235, 239, 259, 259, 270, 301], "ζ = 1/2": [71, 71, 74, 74, 101, 105, 183, 183, 188, 188, 233, 236, 236, 239, 258, 258, 269, 301]}}, "density_of_states": {"bin_width_cm-1": 20, "percent_of_modes": [0, 0, 0, 1, 2, 4, 6, 9, 11, 11, 12, 11, 11, 12, 7, 2]}, "mean_frequency_cm-1": 206, "mean_frequency_by_element_cm-1": {"Fe": 234, "Co": 208, "Ga": 188}, "debye_temperature_of_the_mean_frequency_K": 394, "widest_gap_cm-1": 0, "zero_point_energy_meV_per_atom": 38.2, "vibrational_free_energy_meV_per_atom": {"50 K": 38, "100 K": 36, "200 K": 23, "298 K": -1, "600 K": -115, "1000 K": -326}, "vibrational_entropy_J_per_K_mol_atoms": {"50 K": 1.2, "100 K": 6.7, "200 K": 18.6, "298 K": 27.3, "600 K": 44.0, "1000 K": 56.6}, "isochoric_heat_capacity_J_per_K_mol_atoms": {"50 K": 3.6, "100 K": 12.8, "200 K": 20.7, "298 K": 22.9, "600 K": 24.4, "1000 K": 24.7}, "isochoric_specific_heat_at_298_K_J_per_g_K": 0.369, "mean_on_site_force_constant_N_per_m": {"Fe": 191, "Co": 160, "Ga": 157}, "rms_displacement_along_one_axis_at_298_K_Å": {"Fe": 0.061, "Co": 0.066, "Ga": 0.066}, "rms_displacement_along_one_axis_at_0_K_Å": {"Fe": 0.038, "Co": 0.039, "Ga": 0.038}, "rms_displacement_by_axis_at_298_K_Å": {"Fe": {"c": 0.062, "perpendicular to c": 0.06}, "Co": {"c": 0.067, "perpendicular to c": 0.066}, "Ga": {"c": 0.066, "perpendicular to c": 0.066}}}, "structure": {"cell": {"a": 2.873, "c": 8.456}, "sites": [["Fe", "1a", 0, 0, 0], ["Co", "1d", 0.5, 0.5, 0.5], ["Co", "2h", 0.5, 0.5, 0.1613], ["Ga", "2g", 0, 0, 0.3319]], "relaxed_in": "r²SCAN", "starting_structure": "a calculated one from the Alexandria database"}, "ground_state": {"method": "r²SCAN", "program": "dft", "energy_above_hull_meV_per_atom": 25, "magnetic_order": "ferrimagnetic"}, "notes_on_the_results": {"notes": ["The zone's boundary is listed only where a wave doubles the cell. The softest mode there has 50% of its kinetic energy on Co, 28% on Fe and 22% on Ga, and moves the atoms mostly perpendicular to c.", "The spectrum has no gap wider than 6 cm⁻¹.", "The remaining notes are on the crystal's structure and ground state.", "Another structure of this formula, one built by analogy with a form of TiCo₃Ga₂, in space group P-3m1, lies 18 meV per atom below the crystal."]}, "run_times": {"this_property": ["r²SCAN single point (6 atoms, 1,152 k-points, spin-polarised): 36 s on 4 vCPUs (Intel Xeon).", "r²SCAN single point, 42 runs (spin-polarised): from 34 s (12 atoms, 576 k-points) to 7.5 min (24 atoms, 288 k-points) on 16 vCPUs, summing to 2.1 h.", "phonopy, phonon spectrum and thermal properties from given force constants (6 atoms): 2 s on 4 vCPUs (AMD EPYC).", "phonopy, phonon density of states from given force constants (6 atoms): 2 s on 4 vCPUs (AMD EPYC).", "phonopy, phonon dispersion from given force constants (6 atoms): 2 s on 4 vCPUs (AMD EPYC).", "Together these used 33 vCPU-hours."]}}